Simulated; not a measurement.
{"fragment": "Zr(N(CH3)2)", "formula": "ZrC2H6N", "face": "ZrSi₂(021)", "about": "Part of a network of reactions for the thermal atomic layer deposition of ZrSi2 on itself. The slab was cut from the crystal at rev-vdW-DF2's lattice (a = 3.698, b = 14.789, c = 3.674 Å), and is 8.9 Å thick, with its lowest 56% of atoms held and Si outermost. In rev-vdW-DF2 it had the lowest surface energy, by only 2.8%, of 36 endings of 9 low-index faces that aren't polar, each in its smallest cell, at chemical potentials midway between those of the film's equilibria with its two neighbouring solids. In rev-vdW-DF2's tests of this slab with Cl, CO and an adatom, a finer k-mesh than the energies' moved an energy of adsorption by up to 0.02 eV (1.3%), a wider cell (where the site was the same) by 0.03 eV (2.3%), and more held layers by 0.10 eV (7.1%), where the percentages are of those energies' mean size. By rev-vdW-DF2's static energies this ending would take up more Si even at the film's Si-poor limit, so a lone fragment here binds to a face that would probably be partly covered.", "method": "Plane-wave PAW DFT. rev-vdW-DF2 made the structures and vibrations, from starts that learned potentials proposed, and r²SCAN+rVV10, optB88-vdW and RPBE are single points on those structures. optB88-vdW is close kin to rev-vdW-DF2, so their agreement shows little, and RPBE has no dispersion, so it binds large fragments too weakly. A star marks what is adsorbed. Each fragment is alone in its cell on a clean face, where a film that grows is crowded and rough. Energies are electronic, with no zero-point energy unless they say so. The slab is Zr18Si36, with its lowest 30 atoms held, in a cell of 0.92 nm² by 27.5 Å, with a dipole correction. Its k-mesh is 2×2 shifted for structures and 3×3 for energies, which are extrapolated from a Gaussian smearing of 0.2 eV. Each energy had a search for lower electronic states. rev-vdW-DF2's also tested for a magnet, and the other methods have spin only where it found one. Free molecules and solids were relaxed in rev-vdW-DF2 too, in cells and meshes of their own, and each method has one cutoff for them and the slab. Atoms count as bonded within 1.22 times the sum of their covalent radii plus 0.1 Å, and hollows of different stacking aren't told apart. Wavenumbers are with the slab held still, so by the reduced mass the stretch of a bond to one of its atoms is too low, by up to about half where that atom is much the lighter.", "search": "The learned potential PET-MAD relaxed 112 starts, which were made by docking it at random sites. It then tried 64 changes to the lowest. Another learned potential relaxed 144 more starts. DFT relaxed 5 of the proposed structures.", "known_errors": ["Against 9 binding energies of H, O and small molecules on Ru, Rh and Ir, derived from measurements, the mean absolute error was 0.33 eV (29% of the mean size) in rev-vdW-DF2, 0.49 (43%) in r²SCAN+rVV10, 0.33 (29%) in optB88-vdW and 0.29 (25%) in RPBE. In rev-vdW-DF2, all of them were too strong. RPBE's error is mostly that of NH₃ and two alkanes, which it binds too weakly or not at all. In rev-vdW-DF2, 7 differences between them of over 0.2 eV (0.61 on average) were 25% off, and 100% had the right sign. So rev-vdW-DF2 missed our pass mark (0.2 eV and 25%, with differences under 50% off and 85% right in sign). Trends between faces are barely tested. No measured case had a halogen, a precursor or a large ligand, or was on Mo or a compound.", "In all 26 whole reactions that were checked against tabulated enthalpies (of metal halides, carbonyls and RuO₄), all four methods put the way from the gaseous precursor to the film too far uphill, by a mean 1.6 to 1.9 eV a molecule (47% to 57% of the mean size). Their spread doesn't show this error, and how it's shared among the steps is unknown.", "A random 75 early fragments were searched again, about three times as hard and from another seed. In rev-vdW-DF2 that found a state over 0.1 eV lower (3% of a mean formation energy) in 6 of them, by at most 0.8 eV. The larger ones among them had had about 50 to 65 starts on PET-MAD, where later ones have 112."], "formation_energy_eV": {"reaction": "Zr(solid) + 2 CH4(g) + NH3(g) → Zr(N(CH3)2)* + 2.5 H2(g)", "rev-vdW-DF2": -0.01, "r²SCAN+rVV10": 0.05, "optB88-vdW": -0.07, "RPBE": 0.72, "range": "0.79 eV, 372% of their mean size (0.12 eV without RPBE)", "signs": "differ"}, "in_rev-vdW-DF2": {"bonded": "Zr to 4 Si and 2 Zr", "bonds_to_the_slab_Å": {"Zr1–Si(s)": [2.68, 2.68, 2.91, 3.05], "Zr1–Zr(s)": [3.11, 3.11]}, "own_bonds_Å": {"Zr1–N6": 2.04, "C2–N6": 1.45, "N6–C7": 1.45}, "bader_charge_e": 0.98, "bader_charges_e": {"Zr1": 1.45, "C2": 0.34, "N6": -1.16, "C7": 0.34}, "work_function_eV": {"clean": 4.95, "with_it": 4.13}, "d_band_centre_of_the_bonded_atoms_when_clean_eV": 1.31, "largest_move_of_a_slab_atom_Å": 0.18, "wavenumbers_cm-1": "39 47 58 63 118 130 177 222 245 261 301 524 924 1043 1054 1106 1144 1231 1390 1410 1412 1422 1438 1457 2869 2873 2913 2920 2959 2965", "poses_and_their_eV_above_it_on_the_structures_mesh": [["Zr to 4 Si and 2 Zr", 0.0], ["Zr to 4 Si and 2 Zr; N to 1 Si", 0.19]], "structure_Å": "Zr1 0.00 0.00 0.85; C2 -1.53 -0.44 3.50; H3 -2.44 0.13 3.74; H4 -1.82 -1.32 2.89; H5 -1.10 -0.82 4.45; N6 -0.56 0.37 2.78; C7 -0.16 1.57 3.49; H8 0.53 2.17 2.87; H9 -1.04 2.21 3.72; H10 0.35 1.33 4.44; Si(s) 0.51 -0.34 -2.00; Zr(s) -0.03 2.36 -1.17; Zr(s) -2.19 -0.86 -1.17; Si(s) 0.10 -2.38 -0.37; Si(s) 2.24 0.81 -0.37; Si(s) -2.44 1.64 0.05"}, "run_times": ["a search for a fragment's poses with the learned potential PET-MAD (64 atoms): 673 s on 16 vCPUs (Intel Xeon).", "relaxations with a learned potential, and not DFT (64 atoms): 25 s on one shared H100.", "rev-vdW-DF2 relaxation of a slab, 6 runs (54 to 64 atoms): 18 to 339 s each on 16 vCPUs (AMD EPYC, Intel Xeon).", "rev-vdW-DF2 single point on a slab, with a search for lower electronic states, 3 runs (54 to 64 atoms): 10 to 330 s each on 16 vCPUs (AMD EPYC, Intel Xeon).", "r²SCAN+rVV10 single point on a slab, with a search for lower electronic states, 2 runs (54 to 64 atoms): 80 to 227 s each on 16 vCPUs (AMD EPYC, Intel Xeon).", "optB88-vdW single point on a slab, with a search for lower electronic states, 2 runs (54 to 64 atoms): 48 to 75 s each on 16 vCPUs (Intel Xeon).", "RPBE single point on a slab, with a search for lower electronic states, 2 runs (54 to 64 atoms): 20 to 42 s each on 16 vCPUs (AMD EPYC, Intel Xeon).", "rev-vdW-DF2 force constants of an adsorbate by finite differences in the DFT code, 2 runs (64 atoms): 295 to 521 s each on 16 vCPUs (Intel Xeon)."]}